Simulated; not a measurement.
{"formula": "YPS", "space_group": "Pnma", "property": "lattice thermal conductivity", "of": {"temperature_K": 600}, "method": {"name": "the phonons' Boltzmann equation with three-phonon, four-phonon and isotope scattering, and wave-like tunnelling between branches, on forces from r²SCAN", "program": "The DFT code, phono3py 4.13 and FourPhonon 1.3, with our own scripts for the force constants", "known_error": "In our test of r²SCAN near 300 K on 44 crystals that are bonded in three dimensions, it lay typically 13% above single crystals' measured values and 50% above polycrystals', and one in ten was off by a factor of 2."}, "notes": ["The crystal is taken as perfectly ordered, and any mixing of its elements on one kind of site, as in a solid solution, would usually lower the conductivity, and greatly if their masses differ widely.", "The conductivity is a mean over directions, for the perfect lattice as it is at 0 K, whether or not that survives to this temperature.", "The force constants were fitted to the forces in 58 randomly displaced supercells, with Born charges found by perturbation theory with r²SCAN.", "The strongest bonds set the cubic forces' share, which says little of a loosely held atom.", "The carriers' medians are weighted by the heat that each mode carries, and that of the free path needn't be the product of the other two. These medians follow whichever modes still carry the heat, so more scattering can raise them.", "The carriers' speed along a direction is only its part that way, and the figures that name no direction are of the mean.", "Branches are counted from the lowest at each wavevector.", "The phonons' mesh has 243 wavevectors, and a listed mode's share of the heat is that of all its equivalent wavevectors together. The modes nearest Γ also stand for the longer waves that the mesh misses, so their shares, and those of the lowest frequencies, depend on the mesh.", "Tunnelling between branches is in the conductivity, and is left out of the shares of the heat and of the medians.", "The grains' walls are taken to scatter every phonon. The values by axis within one grain have the bulk crystal's tunnelling.", "An element's sites are numbered in the order in which the structure lists them.", "Wavevectors q are in the reciprocal axes of the conventional cell."], "structure": {"cell": {"a": 5.378, "b": 5.335, "c": 16.744}, "sites": [["Y", "4c", 0.0124, 0.25, 0.147], ["Y", "4c", 0.4855, 0.25, 0.8619], ["P", "8d", 0.2043, 0.5386, 0.9972], ["S", "4c", 0.0089, 0.25, 0.3162], ["S", "4c", 0.4867, 0.25, 0.6888]], "relaxed_in": "r²SCAN", "starting_structure": "a calculated one from the Materials Project"}, "values": {"conductivity_W_per_m_K": 3.2, "conductivity_by_axis_W_per_m_K": {"a": 3.5, "b": 4.3, "c": 1.9}, "isotopically_pure_conductivity_W_per_m_K": 3.2, "conductivity_in_100_nm_grains_W_per_m_K": 2.7, "conductivity_by_axis_within_one_100_nm_grain_W_per_m_K": {"a": 2.9, "b": 3.7, "c": 1.5}, "frequency_below_which_heat_is_carried_in_100_nm_grains_cm-1": {"50%": 91, "90%": 186}, "percent_of_heat_by_the_lowest_three_branches_in_100_nm_grains": 38, "lattice_thermal_diffusivity_mm2_per_s": 1.6, "isochoric_heat_capacity_MJ_per_m3_K": 2.01, "heat_carriers": {"median_free_path_nm": 12, "median_speed_km_per_s": 3.0, "median_lifetime_ps": 3.7, "percent_of_heat_capacity_that_carries_half_the_heat": 2.0}, "heat_carriers_along_the_best_direction": {"median_speed_km_per_s": 2.2, "median_lifetime_ps": 3.2, "percent_of_heat_capacity_that_carries_half_the_heat": 2.0}, "heat_carriers_along_the_worst_direction": {"median_speed_km_per_s": 2.3, "median_lifetime_ps": 5.8, "percent_of_heat_capacity_that_carries_half_the_heat": 0.36}, "frequency_below_which_heat_is_carried_cm-1": {"50%": 83, "90%": 182}, "percent_of_heat_by_frequency_cm-1": {"0 to 25": 9, "25 to 50": 15, "50 to 75": 21, "75 to 100": 19, "100 to 125": 8, "125 to 150": 6, "150 to 175": 11, "175 to 200": 7, "200 to 225": 1, "over 225": 5}, "percent_of_heat_by_branch": {"1": 16, "2": 17, "3": 11, "4": 5, "5": 8, "6": 5, "7 to 72": 37}, "modes_that_carry_the_most_heat": [{"branch": 5, "at": "q = (1/9, 1/9, 1/3)", "equivalent_wavevectors": 8, "frequency_cm-1": 68, "speed_km_per_s": 5.3, "lifetime_ps": 7.0, "percent_of_heat": 2.7}, {"branch": 3, "at": "q = (1/9, 1/9, 0)", "equivalent_wavevectors": 4, "frequency_cm-1": 58, "speed_km_per_s": 5.7, "lifetime_ps": 8.7, "percent_of_heat": 2.2}, {"branch": 2, "at": "q = (1/9, 0, 0)", "equivalent_wavevectors": 2, "frequency_cm-1": 23, "speed_km_per_s": 3.3, "lifetime_ps": 40, "percent_of_heat": 2.0}, {"branch": 2, "at": "q = (0, 1/9, 0)", "equivalent_wavevectors": 2, "frequency_cm-1": 23, "speed_km_per_s": 3.3, "lifetime_ps": 34, "percent_of_heat": 1.8}, {"branch": 5, "at": "q = (0, 1/9, 1/3)", "equivalent_wavevectors": 4, "frequency_cm-1": 58, "speed_km_per_s": 5.6, "lifetime_ps": 6.8, "percent_of_heat": 1.7}, {"branch": 5, "at": "q = (1/9, 0, 1/3)", "equivalent_wavevectors": 4, "frequency_cm-1": 57, "speed_km_per_s": 5.4, "lifetime_ps": 6.5, "percent_of_heat": 1.4}, {"branch": 1, "at": "q = (1/9, 1/9, 1/3)", "equivalent_wavevectors": 8, "frequency_cm-1": 42, "speed_km_per_s": 3.5, "lifetime_ps": 8.6, "percent_of_heat": 1.4}, {"branch": 2, "at": "q = (0, 0, 1/3)", "equivalent_wavevectors": 2, "frequency_cm-1": 22, "speed_km_per_s": 3.2, "lifetime_ps": 29, "percent_of_heat": 1.4}], "heat_capacity_weighted_anharmonic_linewidth_percent_of_frequency": 2.1, "cubic_forces_at_classical_thermal_displacements_percent_of_harmonic": 24, "four_phonon_percent_of_heat_carrying_phonons_scattering": 9, "tunnelling_percent_of_conductivity": 9}, "ground_state": {"method": "r²SCAN", "program": "dft", "energy_above_hull_meV_per_atom": 0, "magnetic_order": "none"}, "notes_on_the_results": {"notes": ["The conductivity would be 11% higher without four-phonon scattering, and 1% lower in the relaxation-time approximation.", "Our own correction for the longest sound waves, which phono3py's mesh samples poorly, gives 10% of the conductivity.", "Tunnelling isn't calculated again for the mean values without four-phonon scattering, with one isotope of each element and in grains, but is held at 0.28 W/(m K).", "By the fitted force constants, the lowest optical mode at Γ is 55 cm⁻¹, moving the atoms mostly along b, with 73% of its kinetic energy on Y (37% on Y1 and 37% on Y2) and 26% on S (13% on S1 and 13% on S2); and the lowest mode of the waves that double the cell, at q = (0, 0, 1/2), is 32 cm⁻¹, moving the atoms mostly along a, with 61% of its kinetic energy on Y (31% on Y2 and 30% on Y1), 21% on S (11% on S2 and 10% on S1) and 18% on P. Under 40 cm⁻¹ the fit can be off by tens of cm⁻¹, and can hide a weak instability.", "A separate calculation of its harmonic spectrum, by frozen waves, found no imaginary mode at its own wavevectors.", "The remaining notes are on the crystal's structure and ground state.", "At its size, the gap in r²SCAN is typically 20 to 40% too narrow, by our tests, and can be under half the real one."]}, "run_times": {"this_property": ["Drawing of randomly displaced supercells: 2 s on 4 vCPUs (AMD EPYC).", "r²SCAN single point, 62 runs: from 10 s (72 atoms, 6 k-points) to 67 s (120 atoms, 2×2×2 k-mesh) on 16 vCPUs (AMD EPYC), summing to 23 min.", "r²SCAN DFPT permittivity and Born charges with their ground state (24 atoms, 100 k-points, 243-point k-mesh for the density and further k-points of its own for the field's response): 5.3 min on 16 vCPUs (AMD EPYC).", "phono3py and FourPhonon, phonon Boltzmann transport with three-phonon scattering and randomly sampled four-phonon processes, after a fit of force constants to given forces (24 atoms, 243 three-phonon q-points): 6.0 min on 16 vCPUs (Intel Xeon).", "Together these used 9.2 vCPU-hours."]}}